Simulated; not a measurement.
{"formula": "Cs2CrRhS4", "space_group": "C2/c", "property": "band gap", "method": {"name": "HSE06, without phonons or spin–orbit coupling", "program": "dft", "known_error": "In our tests on 44 magnetic insulators of 3d metals, HSE06 missed the measured gap, mostly an edge of absorption, by 0.7 eV on average, and was usually too wide."}, "notes": ["Whether the gap is direct is judged in the zone of the magnetic cell, which is twice as large as the crystal's primitive cell and folds its bands.", "HSE06 can open a false gap in a magnetic chalcogenide, pnictide or intermetallic compound of V, Cr, Fe, Co or Ni that is really a metal, or make a real gap far too wide: in one of our tests three times the measured one.", "An atomic sphere holds only a third to three quarters of a 4d or 5d ion's spin.", "The remaining notes are on the crystal's structure and ground state.", "r²SCAN+rVV10 can choose the wrong magnetic order, or give one to a crystal that really has none."], "caution": "The crystal's structure or ground state is in some doubt; see the notes after the results.", "structure": {"cell": {"a": 13.443, "b": 5.427, "c": 13.664, "beta": 117.81}, "sites": [["Cs", "8f", 0.1614, 0.2315, 0.0791], ["Cr", "4e", 0, 0.4953, 0.25], ["Rh", "4e", 0, 0.9995, 0.25], ["S", "8f", 0.0813, 0.2737, 0.6802], ["S", "8f", 0.1227, 0.2733, 0.3776]], "relaxed_in": "r²SCAN+rVV10", "starting_structure": "a calculated one from the Alexandria database"}, "values": {"band_gap_eV": 0.97, "gap_type": "direct", "least_direct_gap_eV": 0.97, "sizes_of_the_largest_moments_within_atomic_spheres_μB": {"Cr": 1.43, "Rh": 0.98, "S": 0.11}}, "ground_state": {"method": "r²SCAN+rVV10", "program": "dft", "energy_above_hull_meV_per_atom": 105, "band_gap_eV": 0.22, "magnetic_order": "antiferromagnetic"}, "notes_on_the_results": {"notes": ["The remaining notes are on the crystal's structure and ground state.", "The crystal's relaxation began in space group Fddd with 16 atoms in the primitive cell, and didn't keep that symmetry.", "Calculated moments can open a gap as narrow as this crystal's in one that is really a metal, as r²SCAN's do in TaSe₂, though a real gap may also be wider."]}, "run_times": {"this_property": ["HSE06 single point with band energies, 3 runs (32 atoms, 6 k-points, spin-polarised): from 2.3 min (bands at 7 k-points) to 3.5 min (bands at 10 k-points) on 32 vCPUs (Intel Xeon), summing to 8.4 min.", "PBEsol+U single point, 2 runs (32 atoms, 4 k-points, spin-polarised): 24 to 34 s each on 4 vCPUs (Intel Xeon).", "PBEsol+U search for the lowest filling of the orbitals (32 atoms, 4 k-points, spin-polarised, light settings): 1.7 min on 4 vCPUs (Intel Xeon).", "Together these used 4.7 vCPU-hours."]}}